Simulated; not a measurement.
{"formula": "Sc4Ir2PtZn", "space_group": "R-3m", "property": "relaxed structure and formation energy", "method": {"name": "r²SCAN", "program": "our DFT code", "known_error": "On alloys and other crystals with few anions or none in our tests, it missed measured formation enthalpies by 0.05 eV per atom and volumes by 1.5% on average. Its competing phases and elements may have used any of our builds. Put on one zero, their energies agreed within 0.13 meV per atom in nine of ten, but about one magnetic run in fifty ended in another state."}, "notes": ["A learned potential took the relaxation's first steps, and DFT finished it. No distortion of lower symmetry was looked for, except any that an order of spins or orbitals brings, so the crystal may be unstable against one.", "The values with spin–orbit coupling rest on a further run, with no atom moved. All the others leave it out. In our tests on six compounds, our DFT code and VASP differed by 0.01 eV per atom on average in the coupling's effect on the formation energy.", "The hull is built from a list of measured and predicted phases of these elements, in the same method. Most of those were relaxed by a learned potential and then loosely by DFT, which in a few left the potential's cell as it was.", "In our tests the cohesive energies of 22 transition metals missed by 0.4 eV per atom on average, and a compound carries its elements' errors in proportion.", "The states at the Fermi level are averaged over about 0.1 eV.", "A label such as Sc1 counts that element's sites, in the structure's order.", "The formation energy is relative to hcp Sc (ferromagnetic in r²SCAN, unlike the real metal; the moments lower that metal by about 40 meV per Sc atom), fcc Ir, fcc Pt and hcp Zn.", "Our list of phases has no other structure of this formula, so none was compared."], "structure": {"cell": {"a": 4.595, "c": 22.569}, "sites": [["Sc", "6c", 0, 0, 0.1245], ["Sc", "6c", 0, 0, 0.3744], ["Ir", "6c", 0, 0, 0.2488], ["Pt", "3a", 0, 0, 0], ["Zn", "3b", 0, 0, 0.5]], "relaxed_in": "r²SCAN", "before_relaxation": {"source": "a calculated one from the Alexandria database", "space_group": "R-3m", "cell": {"a": 4.618, "c": 22.744}, "sites": [["Sc", "6c", 0, 0, 0.1243], ["Sc", "6c", 0, 0, 0.3743], ["Ir", "6c", 0, 0, 0.2487], ["Pt", "3a", 0, 0, 0], ["Zn", "3b", 0, 0, 0.5]]}}, "values": {"formation_energy_eV_per_atom": -1.005, "energy_above_hull_meV_per_atom": 12, "cohesive_energy_eV_per_atom": 5.69, "band_gap_eV": 0.0, "states_at_fermi_level_per_eV_per_atom": 0.39, "unenhanced_sommerfeld_coefficient_mJ_per_K2_per_mol_of_atoms": 0.93, "density_g_per_cm3": 9.95, "volume_Å3_per_atom": 17.2, "magnetic_order": "none", "formation_energy_with_spin_orbit_eV_per_atom": -0.991, "band_gap_with_spin_orbit_eV": 0.0, "states_at_fermi_level_with_spin_orbit_per_eV_per_atom": 0.41, "dimensions_of_bonding": 3, "is_polar": false, "nearest_neighbours_Å": {"Sc–Ir": 2.8, "Sc–Pt": 2.81, "Sc–Zn": 2.82}, "neighbours": {"Sc1": "4 Ir (3 at 2.80 and 1 at 2.81 Å), 1 Pt at 2.81 Å, 3 Zn at 2.82 Å and 6 Sc (3 at 3.25 and 3 at 3.27 Å)", "Sc2": "3 Pt at 2.81 Å, 4 Ir at 2.83 Å, 1 Zn at 2.83 Å and 6 Sc (3 at 3.24 and 3 at 3.25 Å)", "Ir": "8 Sc (3 at 2.80, 1 at 2.81 and 4 at 2.83 Å), 3 Zn at 3.24 Å and 3 Pt at 3.27 Å", "Pt": "8 Sc at 2.81 Å and 6 Ir at 3.27 Å", "Zn": "8 Sc (6 at 2.82 and 2 at 2.83 Å) and 6 Ir at 3.24 Å"}, "lowest_mixture_of_other_formulas": [{"formula": "Sc4Ir3Zn", "space_group": "R-3m", "share_of_atoms": 0.6, "formation_energy_eV_per_atom": -0.968, "structure_is_by_analogy": true}, {"formula": "Sc4IrPt2", "space_group": "R-3m", "share_of_atoms": 0.175, "formation_energy_eV_per_atom": -1.163, "structure_is_from": "Alexandria"}, {"formula": "Sc3Pt2Zn", "space_group": "P-3m1", "share_of_atoms": 0.15, "formation_energy_eV_per_atom": -1.042, "structure_is_by_analogy": true}, {"formula": "ScPtZn", "space_group": "Cmcm", "share_of_atoms": 0.075, "formation_energy_eV_per_atom": -1.015, "structure_is_from": "the Materials Project"}], "energy_above_that_mixture_meV_per_atom": 12}, "notes_on_the_results": {"notes": ["No lower state came from starting with parallel or opposed spins."]}, "run_times": {"relaxation_and_ground_state": ["The learned potential PET-MAD, first guess at the structure, which DFT may not use (8 atoms): 10 s on 4 vCPUs (AMD EPYC).", "Our DFT code, r²SCAN single point, 9 runs: from 9 s (8 atoms, 64 k-points, spin-polarised) to 29 s (16 atoms, 128 k-points, spin-polarised, light settings) on 4 vCPUs (AMD EPYC), summing to 2.7 min.", "Our DFT code, r²SCAN single point, 2 runs (16 atoms, 128 k-points, spin-polarised, light settings): 15 to 16 s each on 16 vCPUs (AMD EPYC).", "Our DFT code, r²SCAN relaxation (8 atoms, 256 k-points, 4 steps): 17 s on 4 vCPUs (AMD EPYC).", "Our DFT code, r²SCAN single point with band energies (8 atoms, 392 k-points, bands at 154 k-points): 24 s on 4 vCPUs (AMD EPYC).", "Our DFT code, r²SCAN single point with density of states (8 atoms, 196 k-points, 1,568-point k-mesh for the density of states): 16 s on 4 vCPUs (AMD EPYC).", "Our DFT code, r²SCAN+SOC single point with density of states (8 atoms, 196 k-points, 1,568-point k-mesh for the density of states): 23 s on 16 vCPUs (AMD EPYC).", "Together these used 30 vCPU-minutes."]}}